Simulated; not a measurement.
{"formula": "Rb2HoYO4", "space_group": "P-3m1", "property": "band gap", "method": {"name": "HSE06, without phonons or spin–orbit coupling", "program": "our DFT code", "known_error": "In our tests on crystals other than halides to which it gave 4 to 6 eV, HSE06 missed 14 measured band gaps by 0.4 eV on average, nearly always too narrow, and 28 edges of absorption by as much, either way."}, "notes": ["Real 4f levels can lie within the gap, and absorb light below it.", "The remaining notes are on the crystal's structure and ground state.", "Ho is calculated as trivalent, with its 4f electrons held in the core, so their moment and levels are left out. Its PAW file is pslibrary's, regenerated with an added f projector that was set by agreement with VASP."], "structure": {"cell": {"a": 3.466, "c": 12.998}, "sites": [["Rb", "2d", "1/3", "2/3", 0.2494], ["Ho", "1a", 0, 0, 0], ["Y", "1b", 0, 0, 0.5], ["O", "2d", "1/3", "2/3", 0.5884], ["O", "2d", "1/3", "2/3", 0.9128]], "relaxed_in": "r²SCAN", "starting_structure": "a calculated one from the Open Quantum Materials Database"}, "values": {"band_gap_eV": 5.33, "gap_type": "indirect", "valence_top_at": "Γ", "conduction_bottom_at": "M", "least_direct_gap_eV": 5.36, "least_direct_gap_at": "Γ"}, "ground_state": {"method": "r²SCAN", "program": "our DFT code", "energy_above_hull_meV_per_atom": 1, "band_gap_eV": 4.34, "magnetic_order_without_4f_moments": "none"}, "run_times": {"this_property": ["Our DFT code, HSE06 single point with band energies (8 atoms, 54 k-points, bands at 3 k-points): 24 s on 16 vCPUs (Intel Xeon)."]}}